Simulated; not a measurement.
{"formula": "KTlO2", "space_group": "R-3m", "property": "lattice thermal conductivity", "of": {"temperature_K": 300}, "method": {"name": "the phonons' Boltzmann equation with three-phonon, four-phonon and isotope scattering, and wave-like tunnelling between branches, on forces from r²SCAN", "program": "The DFT code, phono3py 4.13 and FourPhonon 1.3, with our own scripts for the force constants", "known_error": "In our test of r²SCAN near 300 K on 7 crystals with such strongly damped phonons, it was typically a factor of 1.4 from the measured value, and mostly too low."}, "notes": ["The crystal is taken as perfectly ordered, and any mixing of its elements on one kind of site, as in a solid solution, would usually lower the conductivity, and greatly if their masses differ widely.", "The conductivity is a mean over directions, for the perfect lattice as it is at 0 K, whether or not that survives to this temperature.", "The force constants were fitted to the forces in 108 randomly displaced supercells, with Born charges found by perturbation theory with r²SCAN.", "The strongest bonds set the cubic forces' share, which says little of a loosely held atom.", "The carriers' medians are weighted by the heat that each mode carries, and that of the free path needn't be the product of the other two. These medians follow whichever modes still carry the heat, so more scattering can raise them.", "Branches are counted from the lowest at each wavevector.", "The phonons' mesh has 3,969 wavevectors, and a listed mode's share of the heat is that of all its equivalent wavevectors together. The modes nearest Γ also stand for the longer waves that the mesh misses, so their shares, and those of the lowest frequencies, depend on the mesh.", "Tunnelling between branches is in the conductivity, and is left out of the shares of the heat and of the medians.", "Wavevectors q are in the reciprocal axes of the conventional cell.", "The vibrations are calculated without spin–orbit coupling, which can shift them with such heavy atoms.", "The remaining notes are on the crystal's structure and ground state.", "The gap in r²SCAN is typically 20 to 30% too narrow, by our tests."], "caution": "Some of these results are doubtful; see the notes after them.", "values": {"conductivity_W_per_m_K": 4.7, "conductivity_by_axis_W_per_m_K": {"a": 5.4, "b": 5.4, "c": 3.3}, "isotopically_pure_conductivity_W_per_m_K": 4.7, "conductivity_in_100_nm_grains_W_per_m_K": 3.6, "conductivity_by_axis_within_one_100_nm_grain_W_per_m_K": {"a": 4.4, "b": 4.4, "c": 2.0}, "frequency_below_which_heat_is_carried_in_100_nm_grains_cm-1": {"50%": 81, "90%": 184}, "percent_of_heat_by_the_lowest_three_branches_in_100_nm_grains": 72, "lattice_thermal_diffusivity_mm2_per_s": 2.0, "isochoric_heat_capacity_MJ_per_m3_K": 2.34, "heat_carriers": {"median_free_path_nm": 14, "median_speed_km_per_s": 2.3, "median_lifetime_ps": 6.1, "percent_of_heat_capacity_that_carries_half_the_heat": 2.5}, "frequency_below_which_heat_is_carried_cm-1": {"50%": 66, "90%": 162}, "percent_of_heat_by_frequency_cm-1": {"0 to 50": 38, "50 to 100": 34, "100 to 150": 16, "150 to 200": 5, "200 to 250": 2, "250 to 300": 3, "over 300": 2}, "percent_of_heat_by_branch": {"1": 13, "2": 34, "3": 31, "4": 7, "5": 5, "6": 2, "7 to 12": 7}, "modes_that_carry_the_most_heat": [{"branch": 3, "at": "q = (0, 0, 1/3)", "equivalent_wavevectors": 2, "frequency_cm-1": 26, "speed_km_per_s": 4.1, "lifetime_ps": 140, "percent_of_heat": 3.8}, {"branch": 3, "at": "q = (1/21, 0, 0)", "equivalent_wavevectors": 6, "frequency_cm-1": 24, "speed_km_per_s": 4.4, "lifetime_ps": 52, "percent_of_heat": 3.8}, {"branch": 2, "at": "q = (0, 1/21, 1/3)", "equivalent_wavevectors": 6, "frequency_cm-1": 20, "speed_km_per_s": 2.5, "lifetime_ps": 120, "percent_of_heat": 2.6}, {"branch": 3, "at": "q = (0, 1/21, 1/3)", "equivalent_wavevectors": 6, "frequency_cm-1": 33, "speed_km_per_s": 4.0, "lifetime_ps": 31, "percent_of_heat": 1.8}, {"branch": 1, "at": "q = (1/21, 0, 1/3)", "equivalent_wavevectors": 6, "frequency_cm-1": 18, "speed_km_per_s": 2.2, "lifetime_ps": 90, "percent_of_heat": 1.6}, {"branch": 2, "at": "q = (1/21, 0, 1/3)", "equivalent_wavevectors": 6, "frequency_cm-1": 20, "speed_km_per_s": 2.5, "lifetime_ps": 58, "percent_of_heat": 1.3}, {"branch": 2, "at": "q = (1/21, 1/21, 0)", "equivalent_wavevectors": 6, "frequency_cm-1": 20, "speed_km_per_s": 2.3, "lifetime_ps": 80, "percent_of_heat": 1.2}, {"branch": 2, "at": "q = (1/21, 1/21, 1/3)", "equivalent_wavevectors": 12, "frequency_cm-1": 26, "speed_km_per_s": 2.3, "lifetime_ps": 36, "percent_of_heat": 1.1}], "heat_capacity_weighted_anharmonic_linewidth_percent_of_frequency": 4.3, "cubic_forces_at_classical_thermal_displacements_percent_of_harmonic": 23, "four_phonon_percent_of_heat_carrying_phonons_scattering": 7, "tunnelling_percent_of_conductivity": 5}, "structure": {"cell": {"a": 3.449, "c": 18.302}, "sites": [["K", "3a", 0, 0, 0], ["Tl", "3b", 0, 0, 0.5], ["O", "6c", 0, 0, 0.232]], "relaxed_in": "r²SCAN", "starting_structure": "a calculated one from the Materials Project"}, "ground_state": {"method": "r²SCAN", "program": "dft", "energy_above_hull_meV_per_atom": 0, "magnetic_order": "none"}, "notes_on_the_results": {"notes": ["The conductivity would be 7% higher without four-phonon scattering, and 2% lower in the relaxation-time approximation.", "Our own correction for the longest sound waves, which phono3py's mesh samples poorly, gives 8% of the conductivity.", "The grains' walls are taken to scatter every phonon. The conductivity in grains includes 0.22 W/(m K) of tunnelling, which was calculated again with the walls' scattering added to the modes' widths. The values by axis within one grain include tunnelling.", "Tunnelling isn't calculated again for the mean values without four-phonon scattering and with one isotope of each element, but is held at 0.22 W/(m K).", "By the fitted force constants, the lowest optical mode at Γ is 106 cm⁻¹, moving the atoms mostly perpendicular to c, with 82% of its kinetic energy on K and 18% on Tl; and the lowest mode of the waves that double the cell, at q = (0, 0, 3/2), is 43 cm⁻¹, moving the atoms mostly perpendicular to c, with 92% of its kinetic energy on Tl. A mode can be low because its atoms are heavy, so these shares needn't show which atom is held most loosely.", "At 300 K its phonons are strongly damped. Heat then also shifts their frequencies, which is left out, and can change the value by a third or more.", "A separate calculation of its harmonic spectrum, by frozen waves, found no imaginary mode at its own wavevectors."]}, "run_times": {"this_property": ["Drawing of randomly displaced supercells: 1 s on 4 vCPUs (Intel Xeon).", "r²SCAN single point, 14 runs (32 atoms): from 7 s (18 k-points) to 15 s (36 k-points) on 16 vCPUs (AMD EPYC), summing to 2.2 min.", "r²SCAN single point, 98 runs: from 8 s (16 atoms, 3×3×3 k-mesh) to 21 s (28 atoms, 20 k-points) on 4 vCPUs (AMD EPYC), summing to 21 min.", "r²SCAN DFPT permittivity and Born charges with their ground state (4 atoms, 432 k-points, further k-points of its own for the field's response): 28 s on 4 vCPUs (AMD EPYC).", "phono3py and FourPhonon, phonon Boltzmann transport with three-phonon scattering and randomly sampled four-phonon processes, after a fit of force constants to given forces (4 atoms, 3,969 three-phonon q-points): 3.6 min on 16 vCPUs (AMD EPYC).", "Together these used 3.0 vCPU-hours."]}}